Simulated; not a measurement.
{"formula": "Zr5Sb3S", "space_group": "P6_3/mcm", "property": "orbital make-up of the electronic states", "method": {"name": "r²SCAN, with Löwdin's projections of the states", "program": "our DFT code", "known_error": "In our tests on 61 crystals, our DFT code and VASP agreed within 0.05 eV on a centre and 1 point on a share nine times in ten, but another choice of orbitals often changes a share by 10 to 60% of itself, and typically moves a centre by 0.1 eV, or by 0.3 for an early metal's d and 0.7 for a metal's p."}, "notes": ["Our DFT code projects the states on free atoms' orbitals, made orthogonal by Löwdin's method, and our own script averages over energy, so counts and shares are approximate.", "A shell's centre is the mean energy of the middle 80% of its filled states, over all its element's atoms, and its marks are the means around their 10% and 90% points. Its count includes its share of the bonds, so a formally empty shell has one too.", "Energies are from the Fermi level, and states are counted down to −17 eV. A shell may have gaps between its marks, so its centre is a mean and needn't be a level. Weight in a distant band can pull a mark far out, and the centre too.", "Densities of states are of both spins, and are converged to about 5%, except beside narrow peaks and in dips. Those at the Fermi level are averaged over about 0.1 eV, so beside a steep edge they take in its tail.", "The rest of the states lies in shells that aren't named, such as most elements' outer s, or in no orbital, as between the atoms. Most metals' empty p shells aren't projected on, so their neighbours' counts and shares take in part of that weight.", "These states are calculated without spin–orbit coupling, which would split Sb 5p."], "values": {"filled_shells": {"Zr 4d": {"electrons_per_atom": 3.3, "centre_eV": -2.5, "lower_mark_eV": -7.1, "upper_mark_eV": -0.3}, "Sb 5s": {"electrons_per_atom": 1.5, "centre_eV": -10.55, "lower_mark_eV": -11.4, "upper_mark_eV": -8.3}, "Sb 5p": {"electrons_per_atom": 3.6, "centre_eV": -3.92, "lower_mark_eV": -5.7, "upper_mark_eV": -2.4}, "S 3p": {"electrons_per_atom": 4.5, "centre_eV": -5.77, "lower_mark_eV": -7.1, "upper_mark_eV": -3.2}}, "states_at_the_fermi_level_per_eV_per_atom": 0.51, "mean_states_per_eV_per_atom_in_ranges_from_the_fermi_level": {"−1.5 to 0 eV": 0.59, "−0.3 to 0 eV": 0.7, "0 to 0.3 eV": 0.39, "0 to 1.5 eV": 0.71}, "shares_at_the_fermi_level_percent": {"Zr 4d": 83, "Sb 5p": 6, "S 3p": 2, "Sb 5s": 1, "the rest": 8}, "states_at_the_fermi_level_per_eV_per_atom_of_its_element": {"Zr 4d": 0.76, "Sb 5s": 0.014, "Sb 5p": 0.097, "S 3p": 0.081}}, "structure": {"cell": {"a": 8.463, "c": 6.089}, "sites": [["Zr", "4d", "1/3", "2/3", 0], ["Zr", "6g", 0.2507, 0, 0.25], ["Sb", "6g", 0.6022, 0, 0.25], ["S", "2b", 0, 0, 0]], "relaxed_in": "r²SCAN", "starting_structure": "a calculated one from the Materials Project"}, "ground_state": {"method": "r²SCAN", "program": "our DFT code", "energy_above_hull_meV_per_atom": 0, "magnetic_order": "none"}, "notes_on_the_results": {"notes": ["Within 1.5 eV of the Fermi level the density of states, per eV and atom and averaged over about 0.1 eV, is highest (1.16) at +1.30 eV. Within 1.5 eV of the Fermi level it is lowest (0.33) at −0.75 eV."]}, "run_times": {"this_property": ["Our DFT code, r²SCAN single point with density of states (18 atoms, 150 k-points, 891-point k-mesh for the density of states): 28 s on 16 vCPUs (AMD EPYC)."]}}